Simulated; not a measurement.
{"formula": "La2AgZn4In3", "space_group": "P-4m2", "property": "relaxed structure and formation energy", "method": {"name": "r²SCAN", "program": "dft", "known_error": "On alloys and other crystals with few anions or none in our tests, it missed measured formation enthalpies by 0.05 eV per atom and volumes by 1.5% on average. Its competing phases and elements may have used any of our builds. Put on one zero, their energies agreed within 0.13 meV per atom in nine of ten, but about one magnetic run in fifty ended in another state."}, "notes": ["A learned potential took the relaxation's first steps, and DFT finished it. No distortion of lower symmetry was looked for, except any that an order of spins or orbitals brings, so the crystal may be unstable against one.", "The hull is built from a list of measured and predicted phases of these elements, in the same method. Most of those were relaxed by a learned potential and then loosely by DFT, which in a few left the potential's cell as it was.", "In our tests the cohesive energies of 22 transition metals missed by 0.4 eV per atom on average, and a compound carries its elements' errors in proportion.", "The states at the Fermi level are averaged over about 0.1 eV.", "A label such as Zn1 counts that element's sites, in the structure's order.", "The formation energy is relative to double hcp La, fcc Ag, hcp Zn and tetragonal In.", "Our list of phases has no other structure of this formula, so none was compared."], "values": {"formation_energy_eV_per_atom": -0.43, "energy_above_hull_meV_per_atom": 33, "cohesive_energy_eV_per_atom": 2.81, "band_gap_eV": 0.0, "states_at_fermi_level_per_eV_per_atom": 0.38, "unenhanced_sommerfeld_coefficient_mJ_per_K2_per_mol_of_atoms": 0.89, "density_g_per_cm3": 7.36, "volume_Å3_per_atom": 22.38, "magnetic_order": "none", "dimensions_of_bonding": 3, "is_polar": false, "nearest_neighbours_Å": {"Zn–In": 2.59, "Ag–Zn": 2.68, "La–In": 3.42}, "neighbours": {"La": "6 In (4 at 3.42 and 2 at 3.59 Å), 8 Zn (4 at 3.46 and 4 at 3.54 Å) and 2 Ag at 3.59 Å", "Ag": "4 Zn at 2.68 Å, 4 In at 3.18 Å and 4 La at 3.59 Å [distorted cuboctahedron]", "Zn1 and Zn2": "4 In at 2.69 Å, 4 Zn at 3.18 Å and 4 La at 3.54 Å [distorted cuboctahedron]", "Zn3": "3 In (1 at 2.59 and 2 at 2.68 Å), 2 Ag at 2.68 Å and 4 La at 3.46 Å", "In1": "4 Zn at 2.68 Å, 4 Ag at 3.18 Å and 4 La at 3.59 Å [distorted cuboctahedron]", "In2": "5 Zn (1 at 2.59 and 4 at 2.69 Å) and 4 La at 3.42 Å"}, "lowest_mixture_of_other_formulas": [{"formula": "LaZn2In2", "space_group": "I4/mmm", "share_of_atoms": 0.471, "formation_energy_eV_per_atom": -0.514, "structure_is_by_analogy": true}, {"formula": "La2Ag2Zn15", "space_group": "R-3m", "share_of_atoms": 0.268, "formation_energy_eV_per_atom": -0.282, "structure_is_from": "Alexandria"}, {"formula": "La2AgIn3", "space_group": "P3m1", "share_of_atoms": 0.205, "formation_energy_eV_per_atom": -0.631, "structure_is_from": "our own calculations"}, {"formula": "LaAg4In", "space_group": "F-43m", "share_of_atoms": 0.057, "formation_energy_eV_per_atom": -0.29, "structure_is_from": "Alexandria"}], "energy_above_that_mixture_meV_per_atom": 33}, "structure": {"cell": {"a": 4.504, "c": 11.033}, "sites": [["La", "2g", 0, 0.5, 0.253], ["Ag", "1a", 0, 0, 0], ["Zn", "1c", 0.5, 0.5, 0.5], ["Zn", "1d", 0, 0, 0.5], ["Zn", "2g", 0, 0.5, 0.8691], ["In", "1b", 0.5, 0.5, 0], ["In", "2g", 0, 0.5, 0.634]], "relaxed_in": "r²SCAN", "before_relaxation": {"source": "a calculated one from the Alexandria database", "space_group": "P-4m2", "cell": {"a": 4.524, "c": 11.183}, "sites": [["La", "2g", 0, 0.5, 0.2518], ["Ag", "1a", 0, 0, 0], ["Zn", "1c", 0.5, 0.5, 0.5], ["Zn", "1d", 0, 0, 0.5], ["Zn", "2g", 0, 0.5, 0.8688], ["In", "1b", 0.5, 0.5, 0], ["In", "2g", 0, 0.5, 0.6355]]}}, "notes_on_the_results": {"notes": ["No lower state came from starting with parallel or opposed spins."]}, "run_times": {"relaxation_and_ground_state": ["The learned potential PET-MAD, first guess at the structure, which DFT may not use (10 atoms): 10 s on 4 vCPUs (Intel Xeon).", "r²SCAN single point, 9 runs: from 12 s (10 atoms, 144 k-points, light settings) to 54 s (20 atoms, 72 k-points, spin-polarised, light settings) on 4 vCPUs (AMD EPYC), summing to 4.2 min.", "r²SCAN single point, 2 runs (20 atoms, 72 k-points, spin-polarised, light settings): 23 to 28 s each on 16 vCPUs (AMD EPYC).", "r²SCAN relaxation, 2 runs (10 atoms): 15 s (196 k-points, 6 steps) and 18 s (384 k-points, 5 steps) on 16 vCPUs (AMD EPYC).", "r²SCAN single point with band energies (10 atoms, 196 k-points, bands at 121 k-points): 14 s on 16 vCPUs (AMD EPYC).", "Together these used 44 vCPU-minutes."]}}